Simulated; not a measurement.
{"formula": "Ti4ZnIn3", "space_group": "P4/mmm", "property": "Bader charges", "method": {"name": "r²SCAN, with Bader's analysis of the density", "program": "our DFT code", "known_error": "In our tests on over 100 crystals, our DFT code's and VASP's mean charges of an element differed by 0.01 e in the median, and by about 0.3 e at most, in perchlorates, where our DFT code's match a calculation with all the electrons."}, "notes": ["Sites are numbered by element in the order of the structure's list, and are given only where an element's atoms differ by 0.05 e or more.", "A Bader charge is not an oxidation state: in a salt it's usually smaller, and in an alloy it also counts how the atoms share the space.", "Our own script averages the atoms' charges, and gives any maximum of the density on a bond between two like atoms of a non-metal or metalloid to those atoms.", "Electrons between the atoms, as in an electride, count as an atom's unless the density has a maximum there.", "The remaining notes are on the crystal's structure and ground state.", "r²SCAN can give a metal moments that are too large, or that the real one lacks, and can choose the wrong order."], "values": {"mean_charges_e": {"Ti": 0.92, "Zn": -1.12, "In": -0.85}, "charges_of_unlike_sites_e": {"Ti1": 0.99, "Ti2": 0.84}, "mean_basin_volumes_Å3": {"Ti": 13.5, "Zn": 19.7, "In": 23.9}}, "structure": {"cell": {"a": 2.952, "c": 16.686}, "sites": [["Ti", "2g", 0, 0, 0.1093], ["Ti", "2g", 0, 0, 0.3714], ["Zn", "1c", 0.5, 0.5, 0], ["In", "1d", 0.5, 0.5, 0.5], ["In", "2h", 0.5, 0.5, 0.2416]], "relaxed_in": "r²SCAN", "starting_structure": "a calculated one from the Alexandria database"}, "ground_state": {"method": "r²SCAN", "program": "our DFT code", "energy_above_hull_meV_per_atom": 16, "magnetic_order": "antiferromagnetic"}, "run_times": {"this_property": ["Our DFT code, r²SCAN single point with Bader charges (16 atoms, 288 k-points, spin-polarised): 73 s on 16 vCPUs (AMD EPYC)."]}}